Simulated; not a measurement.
{"formula": "NH4MnAs3S6", "space_group": "R3", "property": "Bader charges", "method": {"name": "r²SCAN, with Bader's analysis of the density", "program": "our DFT code", "known_error": "In our tests on over 100 crystals, our DFT code's and VASP's mean charges of an element differed by 0.01 e in the median, and by about 0.3 e at most, in perchlorates, where our DFT code's match a calculation with all the electrons."}, "notes": ["Sites are numbered by element in the order of the structure's list, and are given only where an element's atoms differ by 0.05 e or more.", "A Bader charge is not an oxidation state: in a salt it's usually smaller, and in an alloy it also counts how the atoms share the space.", "Our own script averages the atoms' charges, and gives any maximum of the density on a bond between two like atoms of a non-metal or metalloid to those atoms.", "The remaining notes are on the crystal's structure and ground state.", "r²SCAN can choose the wrong magnetic order, or give one to a crystal that really has none."], "caution": "The crystal's structure or ground state is in some doubt; see the notes after the results.", "values": {"mean_charges_e": {"N": -1.15, "H": 0.49, "Mn": 1.28, "As": 0.83, "S": -0.76}, "charges_of_unlike_sites_e": {"S1": -0.69, "S2": -0.83}, "mean_basin_volumes_Å3": {"N": 16.9, "H": 3.2, "Mn": 12.0, "As": 20.5, "S": 28.7}}, "structure": {"cell": {"a": 9.262, "c": 11.117}, "sites": [["N", "3a", 0, 0, 0], ["H", "3a", 0, 0, 0.0922], ["H", "9b", 0.0488, 0.1214, 0.9707], ["Mn", "3a", 0, 0, 0.3807], ["As", "9b", 0.15, 0.4415, 0.3285], ["S", "9b", 0.0454, 0.8108, 0.5488], ["S", "9b", 0.1305, 0.4156, 0.9282]], "relaxed_in": "r²SCAN", "starting_structure": "a measured one from the Crystallography Open Database"}, "ground_state": {"method": "r²SCAN", "program": "our DFT code", "energy_above_hull_meV_per_atom": 0, "magnetic_order": "antiferromagnetic"}, "notes_on_the_results": {"notes": ["The remaining notes are on the crystal's structure and ground state.", "Without a U, the gap in r²SCAN of a compound with moments on an open d shell can be several times too narrow."]}, "run_times": {"this_property": ["Our DFT code, r²SCAN single point with Bader charges (30 atoms, 64 k-points, spin-polarised): 77 s on 16 vCPUs (AMD EPYC)."]}}